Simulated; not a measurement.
{"formula": "Pd5AlI2", "space_group": "I4/mmm", "property": "electric field gradients and quadrupole couplings", "method": {"name": "r²SCAN+rVV10", "program": "dft", "known_error": "In our tests on 74 crystals, 83 quadrupole couplings of various elements lay typically 10% from the measured ones, and within 25% four times in five, though small ones can be far off."}, "notes": ["The gradients are for atoms at rest. Vzz is the tensor's principal value of largest size. A coupling is the size of eQVzz/h, for the isotope's tabulated quadrupole moment Q (Stone, IAEA, INDC(NDS)-0833, 2021). A site's number counts its element's sites in the structure's order.", "Spin–orbit coupling is left out, which can move the gradients at and beside I. In our tests it moved some heavy elements' by next to nothing, and Bi's in Bi₂Se₃ by over half."], "caution": "Some of these results are doubtful; see the notes after them.", "values": {"sites": {"Pd1": {"Vzz_1e21_V_per_m2": null}, "Pd2": {"Vzz_1e21_V_per_m2": null}, "Al": {"Vzz_1e21_V_per_m2": -0.54, "asymmetry": 0.0, "isotope": "27Al", "quadrupole_coupling_size_MHz": 1.91, "highest_NQR_line_MHz": 0.572}, "I": {"Vzz_1e21_V_per_m2": 21.9, "asymmetry": 0.0, "Vzz_axis": "along c", "isotope": "127I", "quadrupole_coupling_size_MHz": 364, "highest_NQR_line_MHz": 109}}}, "structure": {"cell": {"a": 4.039, "c": 19.863}, "sites": [["Pd", "2a", 0, 0, 0], ["Pd", "8g", 0, 0.5, 0.0876], ["Al", "2b", 0, 0, 0.5], ["I", "4e", 0, 0, 0.1817]], "relaxed_in": "r²SCAN+rVV10", "starting_structure": "a measured one from the Crystallography Open Database"}, "ground_state": {"method": "r²SCAN+rVV10", "program": "dft", "energy_above_hull_meV_per_atom": 6, "magnetic_order": "none"}, "notes_on_the_results": {"notes": ["In 10²¹ V/m², Vzz comes out as +1.36 (asymmetry 0.00) at Pd1 and +4.16 (asymmetry 0.34) at Pd2. That isn't given as a value, since it's what is left of large parts that cancel, on which our codes have disagreed.", "By Löwdin's projections, I's p orbital along the axis of Vzz holds 1.63 electrons, and the two across it 1.74 each on average. These counts move charge from anions to cations, so they compare only between sites with like neighbours, and to about 0.03 electron. In our tests an imbalance of under 0.2 electron followed the gradient poorly.", "At Al, a coarser mesh of k-points may change the gradient by up to a quarter, or by 0.04 × 10²¹ V/m² where it is small."]}, "run_times": {"this_property": ["r²SCAN+rVV10 single point with electric field gradients, 2 runs (8 atoms): 15 s (1,152 k-points) and 20 s (2,700 k-points) on 16 vCPUs (AMD EPYC).", "r²SCAN+rVV10 single point (8 atoms, 576 k-points): 25 s on 4 vCPUs (AMD EPYC).", "Together these used 11 vCPU-minutes."]}}